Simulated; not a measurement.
{"formula": "Zr2Ru", "space_group": "P4/mmm", "property": "relaxed structure and formation energy", "method": {"name": "r²SCAN", "program": "dft", "known_error": "On alloys and other crystals with few anions or none in our tests, it missed measured formation enthalpies by 0.05 eV per atom and volumes by 1.5% on average. Its competing phases and elements may have used one too. Put on one zero, their energies agreed within 0.13 meV per atom in nine of ten, but about one magnetic run in fifty ended in another state."}, "notes": ["A learned potential took the relaxation's first steps, and DFT finished it. No distortion of lower symmetry was looked for, except any that an order of spins or orbitals brings, so the crystal may be unstable against one.", "The hull is built from a list of measured and predicted phases of these elements, in the same method. Most of those were relaxed by a learned potential and then loosely by DFT, which in a few left the potential's cell as it was.", "In our tests the cohesive energies of 22 transition metals missed by 0.4 eV per atom on average, and a compound carries its elements' errors in proportion.", "The states at the Fermi level are averaged over about 0.1 eV.", "A label such as Zr1 counts that element's sites, in the structure's order.", "The formation energy is relative to ω-Zr (lower in r²SCAN than its usual form) and hcp Ru."], "structure": {"cell": {"a": 3.272, "c": 10.726}, "sites": [["Zr", "1a", 0, 0, 0], ["Zr", "1d", 0.5, 0.5, 0.5], ["Zr", "2g", 0, 0, 0.3024], ["Ru", "2h", 0.5, 0.5, 0.1512]], "relaxed_in": "r²SCAN", "before_relaxation": {"source": "a calculated one, made by putting other elements into a structure from the Materials Project or the Crystallography Open Database and relaxing it with the learned potential PET-OMat", "space_group": "P4/mmm", "cell": {"a": 3.281, "c": 10.729}, "sites": [["Zr", "1a", 0, 0, 0], ["Zr", "1d", 0.5, 0.5, 0.5], ["Zr", "2g", 0, 0, 0.3027], ["Ru", "2h", 0.5, 0.5, 0.1519]]}}, "values": {"formation_energy_eV_per_atom": -0.458, "energy_above_hull_meV_per_atom": 22, "cohesive_energy_eV_per_atom": 6.35, "band_gap_eV": 0.0, "states_at_fermi_level_per_eV_per_atom": 0.57, "unenhanced_sommerfeld_coefficient_mJ_per_K2_per_mol_of_atoms": 1.35, "density_g_per_cm3": 8.2, "volume_Å3_per_atom": 19.15, "magnetic_order": "none", "dimensions_of_bonding": 3, "is_polar": false, "nearest_neighbours_Å": {"Zr–Ru": 2.83, "Zr–Zr": 3.14}, "neighbours": {"Zr1": "8 Ru at 2.83 Å and 6 Zr (2 at 3.24 and 4 at 3.27 Å)", "Zr2": "12 Zr (8 at 3.14 and 4 at 3.27 Å)", "Zr3": "4 Ru at 2.83 Å and 9 Zr (4 at 3.14, 1 at 3.24 and 4 at 3.27 Å)", "Ru": "8 Zr at 2.83 Å and 5 Ru (1 at 3.24 and 4 at 3.27 Å)"}, "lowest_mixture_of_other_formulas": [{"formula": "ZrRu", "space_group": "Pm-3m", "share_of_atoms": 0.667, "formation_energy_eV_per_atom": -0.72, "structure_is_from": "the Materials Project"}, {"formula": "Zr", "share_of_atoms": 0.333}], "energy_above_that_mixture_meV_per_atom": 22}, "notes_on_the_results": {"notes": ["Another structure of this formula, one built by analogy in space group I4/mcm, lies 63 meV per atom above the crystal.", "The relaxed crystal is itself among the listed phases, one from Alexandria.", "No lower state came from starting with parallel or opposed spins."]}, "run_times": {"relaxation_and_ground_state": ["The learned potential PET-MAD, first guess at the structure, which DFT may not use (6 atoms): 11 s on 4 vCPUs (AMD EPYC).", "r²SCAN single point, 11 runs: from 4 s (6 atoms, 288 k-points, light settings) to 16 s (12 atoms, 144 k-points, spin-polarised, light settings) on 4 vCPUs, summing to 1.8 min.", "r²SCAN relaxation (6 atoms, 324 k-points, 5 steps): 10 s on 4 vCPUs (Intel Xeon 6975P-C).", "r²SCAN relaxation (6 atoms, 726 k-points, 4 steps): 11 s on 16 vCPUs (Intel Xeon).", "r²SCAN single point with band energies (6 atoms, 392 k-points, bands at 198 k-points): 13 s on 4 vCPUs (Intel Xeon 6975P-C).", "Together these used 12 vCPU-minutes."]}}